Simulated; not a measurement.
{"formula": "Mn2Rh4Ir3", "space_group": "C2/m", "property": "altermagnetism and spin splitting", "method": {"name": "r²SCAN", "program": "dft", "known_error": "Its classing of a given order agreed with a second analysis for all 137 antiferromagnets in our tests, so it is as sure as the calculated order and structure."}, "notes": ["The values leave out spin–orbit coupling.", "The remaining notes are on the crystal's structure and ground state.", "r²SCAN can give a metal moments that are too large, or that the real one lacks, and can choose the wrong order."], "values": {"is_altermagnet": false, "largest_spin_moment_within_a_sphere_μB": 3.63}, "structure": {"cell": {"a": 8.518, "b": 3.817, "c": 8.071, "beta": 108.54}, "sites": [["Mn", "4i", 0.3346, 0, 0.779], ["Rh", "4i", -0.0017, 0, 0.3306], ["Rh", "4i", 0.3341, 0, 0.1108], ["Ir", "2a", 0, 0, 0], ["Ir", "4i", 0.3351, 0, 0.4492]], "relaxed_in": "r²SCAN", "starting_structure": "a calculated one from the Alexandria database"}, "ground_state": {"method": "r²SCAN", "program": "dft", "energy_above_hull_meV_per_atom": 8, "magnetic_order": "antiferromagnetic"}, "notes_on_the_results": {"notes": ["In the calculated order, spins are parallel out to 3.82 Å, and opposed in all of the Mn–Mn pairs at 4.67 Å and in none at 5.37 Å. The real crystal's pattern can be another.", "It isn't an altermagnet, since a translation takes one spin's atoms to the other's, which makes the two spins' bands the same at every k-point. None of the orders that were searched is one."]}}